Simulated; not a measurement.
{"formula": "CaGa2SiN4", "space_group": "I-42m", "property": "spin–orbit splittings at the band edges", "method": {"name": "r²SCAN with spin–orbit coupling", "program": "dft", "known_error": "In our tests on 11 semiconductors with no atom heavier than tellurium, r²SCAN's split-off energies were typically 5% under the measured ones (in Carrier and Wei, arXiv:cond-mat/0403409), while its gaps are usually too narrow, and its spin splittings have had only one test against measurement (Sakano et al., arXiv:1205.3005)."}, "notes": ["The bands, and so the gap, were made self-consistent with spin–orbit coupling, with no atom moved.", "Coordinates of k are in the reciprocal axes of the conventional cell.", "The remaining notes are on the crystal's structure and ground state.", "The gap in r²SCAN is typically 20 to 30% too narrow, by our tests."], "values": {"r²SCAN_gap_without_the_coupling_eV": 2.26, "r²SCAN_gap_with_the_coupling_eV": 2.26, "valence_top_at": "zone-boundary point k = (0.5, 0.5, 0)", "conduction_bottom_at": "Γ", "valence_spin_splitting_meV": 0, "valence_spin_splitting_coefficient_α_eV_Å": "under 0.05", "conduction_spin_splitting_meV": 0, "conduction_spin_splitting_coefficient_α_eV_Å": "under 0.05"}, "structure": {"cell": {"a": 4.913, "c": 7.742}, "sites": [["Ca", "2a", 0, 0, 0], ["Ga", "4d", 0, 0.5, 0.25], ["Si", "2b", 0, 0, 0.5], ["N", "8i", 0.2029, 0.2029, 0.368]], "relaxed_in": "r²SCAN", "starting_structure": "a calculated one from the Alexandria database"}, "ground_state": {"method": "r²SCAN", "program": "dft", "energy_above_hull_meV_per_atom": 118, "magnetic_order": "none"}, "notes_on_the_results": {"notes": ["Without the coupling, neither edge is a threefold level that lies clear of the other bands, so no split-off energy is given.", "Spins at the valence edge: the band's two branches lie within 1 meV of each other. Near the zone-boundary point k = (0.5, 0.5, 0) they have no splitting that is linear in k, or one with a coefficient under 0.05 eV Å. The fit gives about 0.005, which is too small to be resolved here.", "Spins at the conduction edge: the band's two branches lie within 1 meV of each other. Near Γ they have no splitting that is linear in k, or one with a coefficient under 0.05 eV Å. The fit gives about 0.006, which is too small to be resolved here."]}, "run_times": {"this_property": ["r²SCAN+SOC single point with band energies (8 atoms, 5×5×5 k-mesh, with a search for the band edges over many further k-points): 10 s on 16 vCPUs (AMD EPYC)."]}}